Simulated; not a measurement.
{"formula": "La5Pb3", "space_group": "P6_3/mcm", "property": "a calculation that gave no result", "of": {"calculation": "magnetocrystalline anisotropy", "settings": {"functional": "r2SCAN", "self-consistent": false}}, "method": {"name": "magnetocrystalline anisotropy, for the crystal as relaxed in r²SCAN", "program": "dft"}, "notes": ["The remaining notes are on the crystal's structure and ground state.", "r²SCAN can give a metal moments that are too large, or that the real one lacks, and can choose the wrong order."], "structure": {"cell": {"a": 9.717, "c": 6.962}, "sites": [["La", "4d", "1/3", "2/3", 0], ["La", "6g", 0.2611, 0, 0.25], ["Pb", "6g", 0.6175, 0, 0.25]], "relaxed_in": "r²SCAN", "starting_structure": "a calculated one from the Materials Project"}, "ground_state": {"method": "r²SCAN", "program": "dft", "energy_above_hull_meV_per_atom": 0, "magnetic_order": "ferromagnetic"}, "notes_on_the_results": {"notes": ["The anisotropy is not settled, since the spins' response to spin–orbit coupling could not be solved."]}, "run_times": {"this_calculation": ["r²SCAN single point with force-theorem magnetic anisotropy, stopped by an error (16 atoms, 96 k-points, spin-polarised): 92 s on 16 vCPUs (AMD EPYC)."]}}